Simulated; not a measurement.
{"formula": "Y8CAs3Te3", "space_group": "R-3m", "property": "Bader charges", "method": {"name": "r²SCAN+rVV10, with Bader's analysis of the density", "program": "our DFT code", "known_error": "In our tests on over 100 crystals, our DFT code's and VASP's mean charges of an element differed by 0.01 e in the median, and by about 0.3 e at most, in perchlorates, where our DFT code's match a calculation with all the electrons."}, "notes": ["Sites are numbered by element in the order of the structure's list, and are given only where an element's atoms differ by 0.05 e or more.", "A Bader charge is not an oxidation state: in a salt it's usually smaller, and in an alloy it also counts how the atoms share the space.", "Our own script averages the atoms' charges, and gives any maximum of the density on a bond between two like atoms of a non-metal or metalloid to those atoms.", "Electrons between the atoms, as in an electride, count as an atom's unless the density has a maximum there.", "The values leave out spin–orbit coupling."], "structure": {"cell": {"a": 8.191, "c": 21.066}, "sites": [["Y", "6c", 0, 0, 0.2614], ["Y", "18h", 0.15, 0.85, 0.0668], ["C", "3a", 0, 0, 0], ["As", "9e", 0.5, 0, 0], ["Te", "9d", 0.5, 0, 0.5]], "relaxed_in": "r²SCAN+rVV10", "starting_structure": "a calculated one from the Alexandria database"}, "values": {"mean_charges_e": {"Y": 1.67, "C": -2.45, "As": -2.09, "Te": -1.55}, "charges_of_unlike_sites_e": {"Y1": 1.73, "Y2": 1.65}, "mean_basin_volumes_Å3": {"Y": 18.3, "C": 22.7, "As": 36.6, "Te": 43.0}}, "ground_state": {"method": "r²SCAN+rVV10", "program": "our DFT code", "energy_above_hull_meV_per_atom": 88, "magnetic_order": "none"}, "run_times": {"this_property": ["Our DFT code, r²SCAN+rVV10 single point with Bader charges (15 atoms, 6×6×6 k-mesh): 28 s on 16 vCPUs (Intel Xeon)."]}}